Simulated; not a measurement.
{"formula": "VP5O15", "space_group": "P2_1/m", "property": "band gap", "method": {"name": "HSE06, without phonons or spin–orbit coupling", "program": "dft", "known_error": "In our tests on seven magnetic oxides of Ti or V, HSE06's gap was 0.9 to 2.2 eV wider than the measured one."}, "notes": ["Whether the gap is direct is judged in the zone of the magnetic cell, which is twice as large as the crystal's primitive cell and folds its bands.", "HSE06 can hold up moments and open a false gap in a compound that is really a metal, as many with one d electron or a mixed valence are.", "The remaining notes are on the crystal's structure and ground state.", "Without a U, r²SCAN+rVV10 can turn an insulating oxide or halide with moments into a metal.", "r²SCAN+rVV10 can give a metal moments that are too large, or that the real one lacks, and can choose the wrong order."], "caution": "The crystal's structure or ground state is in some doubt; see the notes after the results.", "structure": {"cell": {"a": 5.061, "b": 13.468, "c": 8.599, "beta": 102.86}, "sites": [["V", "2a", 0, 0, 0], ["P", "2e", 0.0351, 0.25, 0.4838], ["P", "4f", 0.1606, 0.0739, 0.679], ["P", "4f", 0.5017, 0.1408, 0.9842], ["O", "2e", 0.322, 0.25, 0.4652], ["O", "2e", 0.4434, 0.25, 0.0346], ["O", "2e", 0.8437, 0.25, 0.3241], ["O", "4f", 0.0087, 0.5314, 0.2072], ["O", "4f", 0.0271, 0.6607, 0.408], ["O", "4f", 0.1987, 0.6229, 0.9784], ["O", "4f", 0.2814, 0.0065, 0.584], ["O", "4f", 0.3379, 0.0722, 0.0638], ["O", "4f", 0.3912, 0.1399, 0.7987]], "relaxed_in": "r²SCAN+rVV10", "starting_structure": "a calculated one from the Alexandria database"}, "values": {"band_gap_eV": 1.72, "gap_type": "indirect, but nearly direct", "least_direct_gap_eV": 1.75, "sizes_of_the_largest_moments_within_atomic_spheres_μB": {"V": 0.79, "O": 0.38}}, "ground_state": {"method": "r²SCAN+rVV10", "program": "dft", "energy_above_hull_meV_per_atom": 106, "band_gap_eV": 0.0, "magnetic_order": "antiferromagnetic", "kind_of_order_is_decided_in_this_method": false}, "notes_on_the_results": {"notes": ["The structure was relaxed as a metal's, since r²SCAN+rVV10 leaves it no gap.", "The remaining notes are on the crystal's structure and ground state.", "The magnetic order is undecided, since the lowest states are too close to rank with confidence.", "The ground state's Fermi level lies about 0.3 eV above a gap of about 0.4 eV, with 4 electrons between them for every 84 atoms, and less than 0.1 eV below a gap of about 0.8 eV, with 4 holes between them for every 84 atoms."]}, "run_times": {"this_property": ["HSE06 single point with band energies, 2 runs (84 atoms, 4 k-points, spin-polarised): 1.9 min (bands at 6 k-points) and 2.3 min (bands at 5 k-points) on 32 vCPUs (AMD EPYC)."]}}